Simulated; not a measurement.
{"formula": "Ba2CdZnAs2F2", "space_group": "P-4m2", "property": "Bader charges", "method": {"name": "r²SCAN, with Bader's analysis of the density", "program": "our DFT code", "known_error": "In our tests on over 100 crystals, our DFT code's and VASP's mean charges of an element differed by 0.01 e in the median, and by about 0.3 e at most, in perchlorates, where our DFT code's match a calculation with all the electrons."}, "notes": ["A Bader charge is not an oxidation state: in a salt it's usually smaller, and in an alloy it also counts how the atoms share the space.", "Our own script averages the atoms' charges, and gives any maximum of the density on a bond between two like atoms of a non-metal or metalloid to those atoms."], "structure": {"cell": {"a": 4.337, "c": 9.582}, "sites": [["Ba", "2g", 0, 0.5, 0.342], ["Cd", "1a", 0, 0, 0], ["Zn", "1b", 0.5, 0.5, 0], ["As", "2g", 0, 0.5, 0.8336], ["F", "1c", 0.5, 0.5, 0.5], ["F", "1d", 0, 0, 0.5]], "relaxed_in": "r²SCAN", "starting_structure": "a calculated one from the Open Quantum Materials Database"}, "values": {"mean_charges_e": {"Ba": 1.57, "Cd": 0.45, "Zn": 0.49, "As": -1.18, "F": -0.86}, "mean_basin_volumes_Å3": {"Ba": 25.2, "Cd": 19.8, "Zn": 16.1, "As": 31.9, "F": 15.1}}, "ground_state": {"method": "r²SCAN", "program": "our DFT code", "energy_above_hull_meV_per_atom": 18, "magnetic_order": "none"}, "notes_on_the_results": {"notes": ["The remaining notes are on the crystal's structure and ground state.", "At its size, the gap in r²SCAN is typically 20 to 40% too narrow, by our tests, and can be under half the real one."]}, "run_times": {"this_property": ["Our DFT code, r²SCAN single point with Bader charges (8 atoms, 216 k-points): 27 s on 4 vCPUs (Intel Xeon)."]}}